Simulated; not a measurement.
{"formula": "Ba2MgZn", "space_group": "Fm-3m", "property": "relaxed structure and formation energy", "method": {"name": "r²SCAN", "program": "dft", "known_error": "On alloys and other crystals with few anions or none in our tests, it missed measured formation enthalpies by 0.05 eV per atom and volumes by 1.5% on average. Its competing phases and elements may have used any of our builds. Put on one zero, their energies agreed within 0.13 meV per atom in nine of ten, but about one magnetic run in fifty ended in another state."}, "notes": ["A learned potential took the relaxation's first steps, and DFT finished it. No distortion of lower symmetry was looked for, except any that an order of spins or orbitals brings, so the crystal may be unstable against one.", "The hull is built from a list of measured and predicted phases of these elements, in the same method. Most of those were relaxed by a learned potential and then loosely by DFT, which in a few left the potential's cell as it was.", "The states at the Fermi level are averaged over about 0.1 eV.", "The formation energy is relative to bcc Ba, hcp Mg and hcp Zn."], "structure": {"cell": {"a": 8.47}, "sites": [["Ba", "8c", 0.25, 0.25, 0.25], ["Mg", "4a", 0, 0, 0], ["Zn", "4b", 0.5, 0.5, 0.5]], "relaxed_in": "r²SCAN", "before_relaxation": {"source": "a calculated one from the Alexandria database", "space_group": "Fm-3m", "cell": {"a": 8.494}, "sites": [["Ba", "8c", 0.25, 0.25, 0.25], ["Mg", "4a", 0, 0, 0], ["Zn", "4b", 0.5, 0.5, 0.5]]}}, "values": {"formation_energy_eV_per_atom": -0.067, "energy_above_hull_meV_per_atom": 73, "cohesive_energy_eV_per_atom": 1.88, "band_gap_eV": 0.0, "states_at_fermi_level_per_eV_per_atom": 0.73, "unenhanced_sommerfeld_coefficient_mJ_per_K2_per_mol_of_atoms": 1.72, "density_g_per_cm3": 3.98, "volume_Å3_per_atom": 37.98, "magnetic_order": "none", "dimensions_of_bonding": 3, "is_polar": false, "nearest_neighbours_Å": {"Ba–Mg": 3.67, "Ba–Zn": 3.67}, "neighbours": {"Ba": "4 Zn at 3.67 Å, 4 Mg at 3.67 Å and 6 Ba at 4.23 Å", "Mg": "8 Ba at 3.67 Å [cube]", "Zn": "8 Ba at 3.67 Å [cube]"}, "lowest_mixture_of_other_formulas": [{"formula": "Ba2Zn", "space_group": "I4/mmm", "share_of_atoms": 0.469, "formation_energy_eV_per_atom": -0.149, "structure_is_from": "the Materials Project"}, {"formula": "BaMg2", "space_group": "P6_3/mmc", "share_of_atoms": 0.375, "formation_energy_eV_per_atom": -0.097, "structure_is_from": "the Materials Project"}, {"formula": "Ba2Zn3", "space_group": "Immm", "share_of_atoms": 0.156, "formation_energy_eV_per_atom": -0.215, "structure_is_from": "Alexandria"}], "energy_above_that_mixture_meV_per_atom": 73}, "notes_on_the_results": {"notes": ["Another structure of this formula, one from Alexandria in space group P4/mmm, lies 37 meV per atom below the crystal. That structure has a formation energy of −0.103 eV per atom and 37.8 Å³ per atom, and is listed with 4 atoms in its primitive cell. On its own mesh of k-points, that structure's gap is zero in r²SCAN.", "No lower state came from starting with parallel or opposed spins."]}, "run_times": {"relaxation_and_ground_state": ["The learned potential PET-MAD, first guess at the structure, which DFT may not use (4 atoms): 10 s on 4 vCPUs (AMD EPYC).", "r²SCAN single point, 6 runs: from 4 s (4 atoms, 6×6×6 k-mesh, light settings) to 16 s (8 atoms, 108 k-points, spin-polarised, light settings) on 4 vCPUs (Intel Xeon), summing to 61 s.", "r²SCAN relaxation, 2 runs (4 atoms, 4 steps): 11 s (7×7×7 k-mesh) and 22 s (11×11×11 k-mesh) on 4 vCPUs (Intel Xeon).", "r²SCAN single point with band energies (4 atoms, 7×7×7 k-mesh, bands at 68 k-points): 13 s on 4 vCPUs (Intel Xeon).", "Together these used 7.8 vCPU-minutes."]}}